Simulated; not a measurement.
{"formula": "LiMgAlF6", "space_group": "P321", "property": "Bader charges", "method": {"name": "r²SCAN, with Bader's analysis of the density", "program": "our DFT code", "known_error": "In our tests on over 100 crystals, our DFT code's and VASP's mean charges of an element differed by 0.01 e in the median, and by about 0.3 e at most, in perchlorates, where our DFT code's match a calculation with all the electrons."}, "notes": ["A Bader charge is not an oxidation state: in a salt it's usually smaller, and in an alloy it also counts how the atoms share the space.", "Our own script averages the atoms' charges, and gives any maximum of the density on a bond between two like atoms of a non-metal or metalloid to those atoms.", "The remaining notes are on the crystal's structure and ground state.", "The gap of a halide in r²SCAN is typically 25 to 35% too narrow, by our tests."], "structure": {"cell": {"a": 8.298, "c": 4.508}, "sites": [["Li", "3e", 0.298, 0, 0], ["Mg", "3f", 0.6404, 0, 0.5], ["Al", "1b", 0, 0, 0.5], ["Al", "2d", "1/3", "2/3", 0.0048], ["F", "6g", 0.0959, 0.8862, 0.2801], ["F", "6g", 0.1268, 0.5516, 0.2332], ["F", "6g", 0.2189, 0.7595, 0.7784]], "relaxed_in": "r²SCAN", "starting_structure": "a calculated one from the Materials Project"}, "values": {"mean_charges_e": {"Li": 0.92, "Mg": 1.8, "Al": 2.64, "F": -0.89}, "mean_basin_volumes_Å3": {"Li": 2.9, "Mg": 4.6, "Al": 3.0, "F": 13.2}}, "ground_state": {"method": "r²SCAN", "program": "our DFT code", "energy_above_hull_meV_per_atom": 0, "magnetic_order": "none"}, "run_times": {"this_property": ["Our DFT code, r²SCAN single point with Bader charges (27 atoms, 180 k-points): 13 s on 16 vCPUs (AMD EPYC)."]}}